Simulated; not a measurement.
{"formula": "Y5Zn2In", "space_group": "I4/mcm", "property": "plasma frequency and Fermi velocity", "method": {"name": "r²SCAN", "program": "The DFT code and BoltzTraP2 26.3.1", "known_error": "In our tests on 28 metals, its plasma frequencies missed the measured ones by 13% in the median and were mostly too high, most of all in the magnets Fe and FeSn, at 1.7 and 2.6 times the measured."}, "notes": ["BoltzTraP2 interpolated the bands from 330 irreducible k-points. The sums over the Fermi surface are at 300 K, without spin–orbit coupling. The plasma frequency is Drude's, unscreened. All electrons are taken to have one mean free path λ, which isn't calculated. Correlations that make electrons heavier are left out.", "These are the figures of the magnetic order that is given, and can change much with that order."], "caution": "The crystal's structure or ground state is in some doubt; see the notes after the results.", "values": {"plasma_frequency_eV": 1.88, "rms_fermi_velocity_1e5_m_per_s": 1.98, "resistivity_times_mean_free_path_1e-16_ohm_m2": 30.0, "lowest_plasma_frequency_eV": 1.75, "highest_plasma_frequency_eV": 2.12, "resistivity_times_mean_free_path_along_best_axis_1e-16_ohm_m2": 23.2, "resistivity_times_mean_free_path_along_worst_axis_1e-16_ohm_m2": 35.1, "spin_polarisation_of_current_percent": -17}, "structure": {"cell": {"a": 8.019, "c": 13.286}, "sites": [["Y", "4c", 0, 0, 0], ["Y", "16l", 0.1608, 0.6608, 0.1441], ["Zn", "8h", 0.3711, 0.8711, 0], ["In", "4a", 0, 0, 0.25]], "relaxed_in": "r²SCAN", "starting_structure": "a calculated one from the Alexandria database"}, "ground_state": {"method": "r²SCAN", "program": "dft", "energy_above_hull_meV_per_atom": 13, "magnetic_order": "ferromagnetic", "kind_of_order_is_decided_in_this_method": false}, "notes_on_the_results": {"notes": ["The plasma frequency is 1.75 eV in the ab plane and 2.12 along c, with a root mean square of 1.88.", "The resistivity times λ is 35.1 × 10⁻¹⁶ Ω m² in the ab plane and 23.2 along c, with a harmonic mean of 30.0.", "The mean plasma frequency is 1.21 eV for the majority spin and 1.44 eV for the minority spin, which add in squares. In these sums the two spins have 0.44 and 0.48 states per eV and atom, with root-mean-square velocities of 1.85 and 2.09 × 10⁵ m/s. With one relaxation time, the current's spin polarisation is 17%, in favour of the minority spin.", "The remaining notes are on the crystal's structure and ground state.", "The magnetic order is undecided, since a rougher run with opposed spins, which are slight within the atomic spheres, ended near or below parallel spins and wasn't followed up. DFT often gives a metal weak moments that the real one lacks, so this one's may not be real."]}, "run_times": {"this_property": ["r²SCAN single point with band energies, 7 runs (16 atoms, 200 k-points, spin-polarised): from 32 s (bands at 27 k-points) to 2.1 min (bands at 320 k-points) on 16 vCPUs (AMD EPYC), summing to 9.4 min.", "BoltzTraP2, band interpolation and Boltzmann transport, 4 runs (16 atoms, 23 bands): from 4 s (27 irreducible k-points) to 6 s (330 irreducible k-points) on 4 vCPUs (Intel Xeon), summing to 19 s.", "Together these used 2.5 vCPU-hours."]}}